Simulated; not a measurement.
{"formula": "Ra2AmReO6", "space_group": "Fm-3m", "property": "Bader charges", "method": {"name": "r²SCAN, with Bader's analysis of the density", "program": "our DFT code", "known_error": "In our tests on over 100 crystals, our DFT code's and VASP's mean charges of an element differed by 0.01 e in the median, and by about 0.3 e at most, in perchlorates, where our DFT code's match a calculation with all the electrons."}, "notes": ["A Bader charge is not an oxidation state: in a salt it's usually smaller, and in an alloy it also counts how the atoms share the space.", "Our own script averages the atoms' charges, and gives any maximum of the density on a bond between two like atoms of a non-metal or metalloid to those atoms.", "Electrons between the atoms, as in an electride, count as an atom's unless the density has a maximum there.", "The values leave out spin–orbit coupling.", "The remaining notes are on the crystal's structure and ground state.", "Nearly all the compounds of Am and Ra from which the hull is built are copies of like elements' compounds, so a missing competing phase is likelier than usual.", "A partly filled 5f shell has several states in r²SCAN, and a calculation can end in one that is up to 0.1 eV per atom above the lowest, with another gap and another ranking of the magnetic orders. In our tests against measurement, r²SCAN bound trivalent americium too weakly, by about 0.8 eV for each Am atom, and tetravalent by 0.4. So it can make americium divalent where it really isn't.", "The ground state's moments on americium are the spins alone, without the orbital moments that spin–orbit coupling brings. In trivalent americium, the usual kind, the orbital moment cancels the spin, so americium may really have no moment.", "r²SCAN puts the filled 5f levels of americium too high and the empty ones too low, which can close a gap.", "Without a U, r²SCAN can turn an insulating oxide or halide with moments into a metal.", "The magnetic orders were compared without spin–orbit coupling, which is strong on Re, and can change which is lowest.", "r²SCAN can give a metal moments that are too large, or that the real one lacks, and can choose the wrong order."], "caution": "The crystal's structure or ground state is in some doubt; see the notes after the results.", "structure": {"cell": {"a": 8.573}, "sites": [["Ra", "8c", 0.25, 0.25, 0.25], ["Am", "4a", 0, 0, 0], ["Re", "4b", 0.5, 0.5, 0.5], ["O", "24e", 0.2695, 0, 0]], "relaxed_in": "r²SCAN", "starting_structure": "a guess, made by putting other elements into another crystal's structure, with its cell estimated from like compounds, by learned potentials and a fit to DFT's volumes"}, "values": {"mean_charges_e": {"Ra": 1.61, "Am": 2.01, "Re": 2.53, "O": -1.29}, "mean_basin_volumes_Å3": {"Ra": 25.6, "Am": 16.6, "Re": 10.2, "O": 13.2}}, "ground_state": {"method": "r²SCAN", "program": "our DFT code", "energy_above_hull_meV_per_atom": 0, "magnetic_order": "antiferromagnetic"}, "notes_on_the_results": {"notes": ["The remaining notes are on the crystal's structure and ground state.", "In its magnetic order, a distortion shifts atoms by up to 0.03 Å, which is averaged out in the structure that is given.", "Spin–orbit coupling takes the ground state's density of states at the Fermi level from 0.23 to 0.29 per eV per atom."]}, "run_times": {"this_property": ["Our DFT code, r²SCAN single point with Bader charges (20 atoms, 256 k-points, spin-polarised): 54 s on 16 vCPUs (Intel Xeon)."]}}